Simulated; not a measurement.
{"material": "amorphous SiO₂/largely crystalline HfO₂ with an oxide layer of Nd", "family": "dipole layers between amorphous silica and largely crystalline hafnia", "design": {"dopant": "Nd", "codopant": null, "share": 50}, "added_cations_1e14_per_cm2": {"Nd": 7.26}, "method": "Learned potentials made this structure. NEP89 quenched the two films, and PET-MAD relaxed them, and then, with every mass set to 25 u, melted the middle of the stack at 5000 K, held it at 3200 K for 4.5 ps, cooled it to 1400 K in 9 ps and then to 100 K, and relaxed it. r²SCAN in our DFT code at 500 eV (PAW, Γ point, dipole correction) then relaxed it for up to 12 steps, towards 0.12 eV/Å. Atoms tagged 0 stayed where the potentials put them, and those tagged 2 moved as one body. The undoped stacks' and crystalline oxides' values were calculated beforehand in our DFT code, with the same PAW files. A threshold shift is the vacuum step of a blank, which is the same stack with a layer of HfO₂, less this stack's. The learned potential is poor for open 4f shells, so it melted La in place of Nd, and only the DFT relaxation tells the two apart. There Nd is trivalent, with its 4f electrons held in the core, so their levels are left out of the gap.", "check_against_measurements": "This method missed its check: for six elements, differences between mean shifts were 0.32 V off, where 0.25 was allowed and predicting no change gives 0.44. That supports a large change's direction, and not its size. The other quantities are unchecked. No measured shift was compared for Nd.", "limits": "There is no silicon channel, gate metal or fixed charge, and the layer was put at the interface by hand. The potentials have no explicit long-range electrostatics. PET-MAD's energies favour large dipoles more than r²SCAN's do, so it probably exaggerates differences between layers. The slab's free faces can set its gap. The melt's height is fixed by an assumed volume for each oxide, which the added thickness mostly repeats.", "note": "This is one small glass. Its step scatters from glass to glass by 0.6 to 1.2 V, depending on the layer, so only the mean of many is a prediction. A state's shares are as our DFT code divides it among the atoms, and another division would give other shares.", "caution": "Some of these results are doubtful; see the notes after them.", "zero_of_the_shifts": "The blank only adds HfO₂ to HfO₂, which should shift nothing, yet its vacuum step lies 0.26 ± 0.05 V from that of the stack with no layer, for an unknown cause. So the zero of these shifts is unsure by about that much, and those from the blank were mostly more negative than the measured ones.", "threshold_shift_of_all_cells_V": {"mean": -0.508, "standard_error": 0.069, "cells": 127, "mean_from_the_stack_with_no_layer": -0.242}, "r2SCAN": {"vacuum_step_hafnia_less_silica_eV": -0.973, "slab_gap_eV": 4.161, "highest_filled_state_shares": {"Si": 0.0, "O": 0.95, "Hf": 0.02, "Nd": 0.03}, "lowest_empty_state_shares": {"Si": 0.0, "O": 0.39, "Hf": 0.61, "Nd": 0.0}, "threshold_shift_V": -0.893, "largest_force_left_eV_per_angstrom": 0.093, "dopants": {"Nd": {"effective_coordination_number": 5.4, "oxygen_bond_angstrom": 2.405, "share_of_its_oxygens_on_Si": 0.45, "share_of_its_oxygens_on_Hf": 0.45}}, "Si_O_Si_bridges": 44, "oxygens_on_one_Si": 8, "O_O_bonds": 0}, "structure_from_the_learned_potentials": {"cell_angstrom": [10.5, 10.5, 30.0], "elements": "Si O O O O Si O Si O O O O O O O O Si O O O O Si Si O Si Si Si Si O O O O O O O O O Si O O O Si Si O O O Si O Si Si Si Si O O Si O O O O O O O Si Si O O Si Si O Si O O O O O O O Hf O O O O O O Hf Hf Hf Hf Hf Hf Hf O O Hf Hf Hf Hf Hf Hf Hf Hf Hf Hf O O O O O Hf O O O Hf O O Hf O O O O O O O O O O O O O Hf O O Hf O O O O O Hf O O O O O O O O O O O O Nd O Nd Nd O Nd Nd O O Nd Nd O Nd", "tags": "00000110011001011111111110001000100000011011111001110100100101001111111022111212111212111222212111111221221221112122111222122212221122221112211211111111111111111111", "positions_angstrom": [[9.438, 1.567, 7.633], [3.667, 6.087, 7.792], [10.252, 8.343, 6.012], [7.912, 2.169, 7.786], [0.241, 3.894, 8.914], [9.77, 8.268, 12.874], [6.145, 2.179, 14.24], [0.986, 3.529, 7.54], [6.335, 0.138, 7.547], [7.223, 5.389, 10.913], [2.638, 9.411, 12.589], [3.45, 8.221, 9.315], [4.907, 9.695, 5.655], [1.934, 2.28, 10.296], [9.073, 8.654, 8.511], [1.356, 3.877, 12.52], [2.093, 5.223, 11.798], [8.312, 0.885, 11.28], [1.096, 5.657, 10.624], [4.41, 0.102, 14.166], [9.488, 9.836, 13.122], [6.383, 6.753, 10.944], [5.922, 0.647, 13.789], [2.698, 6.526, 12.492], [10.245, 5.008, 9.957], [6.342, 1.71, 7.902], [2.511, 9.424, 8.725], [1.383, 8.343, 6.216], [8.765, 7.44, 13.816], [2.467, 2.821, 7.663], [5.47, 8.047, 7.596], [5.261, 2.635, 7.086], [6.934, 3.026, 11.577], [9.355, 0.16, 6.852], [1.267, 4.969, 6.866], [10.402, 2.577, 6.777], [9.43, 6.233, 9.252], [3.481, 10.419, 6.067], [10.253, 1.352, 9.027], [1.717, 10.239, 9.839], [5.252, 6.492, 9.815], [2.72, 5.62, 6.546], [2.926, 0.253, 13.497], [9.42, 4.193, 11.105], [6.155, 1.624, 9.565], [5.792, 6.958, 12.42], [2.402, 2.843, 11.712], [7.583, 8.795, 6.267], [6.082, 9.27, 6.732], [6.82, 1.493, 11.056], [2.397, 7.944, 13.312], [8.954, 7.708, 9.835], [2.229, 6.995, 5.782], [0.311, 0.989, 11.67], [9.071, 9.065, 6.923], [2.196, 9.582, 5.497], [1.955, 0.399, 14.759], [1.453, 8.596, 7.822], [3.56, 4.339, 5.879], [7.407, 7.863, 10.326], [3.37, 10.364, 7.707], [9.801, 8.009, 11.225], [4.518, 7.212, 8.604], [3.714, 2.834, 6.566], [9.329, 1.92, 13.704], [7.783, 4.59, 13.371], [9.414, 0.847, 12.525], [7.962, 4.289, 11.822], [8.912, 1.721, 16.863], [0.853, 1.061, 10.16], [3.374, 4.182, 11.393], [3.457, 1.497, 5.636], [0.292, 9.906, 22.477], [3.797, 2.132, 22.685], [0.162, 6.245, 18.622], [9.027, 0.792, 20.422], [5.63, 2.87, 17.028], [7.296, 0.66, 24.065], [5.576, 3.82, 20.724], [7.291, 9.906, 22.478], [3.285, 3.948, 14.588], [9.095, 6.022, 20.588], [2.018, 3.507, 20.776], [5.543, 7.067, 24.496], [7.469, 4.752, 20.374], [3.795, 0.658, 24.064], [9.13, 2.157, 18.859], [7.255, 10.225, 20.39], [1.898, 7.53, 19.082], [2.044, 8.497, 22.961], [9.044, 3.25, 22.981], [9.042, 4.624, 24.45], [2.045, 1.81, 24.501], [8.992, 7.511, 19.145], [5.544, 8.497, 22.961], [0.326, 10.19, 20.356], [2.009, 2.228, 18.914], [5.567, 2.29, 18.914], [5.552, 7.749, 18.821], [3.658, 4.814, 20.411], [3.782, 10.227, 20.331], [7.293, 5.916, 24.076], [3.793, 5.917, 24.075], [5.525, 8.726, 20.704], [9.043, 7.066, 24.496], [5.542, 9.871, 24.428], [5.86, 5.304, 15.229], [2.042, 4.624, 24.45], [5.545, 3.249, 22.982], [0.242, 8.747, 18.953], [7.029, 6.369, 19.178], [3.646, 8.827, 18.801], [0.293, 5.916, 24.074], [0.232, 3.479, 18.832], [3.792, 4.657, 22.496], [0.295, 0.66, 24.064], [8.996, 8.762, 20.837], [0.391, 0.941, 18.683], [7.376, 8.914, 18.842], [0.293, 4.658, 22.494], [5.543, 4.625, 24.449], [7.294, 4.658, 22.495], [2.04, 8.774, 20.819], [0.294, 2.135, 22.686], [9.047, 9.869, 24.429], [2.042, 7.066, 24.494], [4.191, 6.226, 19.04], [3.794, 7.38, 22.679], [0.293, 7.38, 22.677], [9.044, 8.496, 22.961], [1.977, 6.017, 20.457], [9.086, 3.489, 20.845], [2.046, 3.249, 22.981], [9.045, 1.809, 24.503], [7.293, 7.38, 22.678], [7.296, 2.134, 22.686], [3.763, 3.53, 18.916], [3.842, 0.989, 18.629], [0.256, 4.847, 20.302], [5.547, 1.809, 24.503], [2.045, 9.871, 24.429], [10.034, 4.489, 15.622], [5.523, 0.854, 20.604], [3.789, 9.905, 22.476], [7.49, 3.495, 18.834], [2.079, 0.81, 20.546], [2.171, 2.751, 16.966], [3.306, 7.891, 14.617], [5.904, 0.658, 12.122], [8.852, 7.826, 17.004], [6.849, 10.069, 14.574], [6.517, 7.432, 14.564], [5.57, 8.358, 16.866], [1.073, 2.764, 15.027], [5.163, 4.21, 13.321], [3.001, 1.677, 12.636], [3.381, 9.371, 16.447], [0.022, 6.644, 16.023], [0.754, 7.845, 13.546], [2.05, 7.531, 17.061], [7.847, 10.063, 16.771], [7.892, 3.372, 15.478], [7.151, 0.926, 18.645], [4.041, 4.442, 16.664]]}, "structure_after_r2SCAN": {"cell_angstrom": [10.5, 10.5, 30.0], "elements": "Si O O O O Si O Si O O O O O O O O Si O O O O Si Si O Si Si Si Si O O O O O O O O O Si O O O Si Si O O O Si O Si Si Si Si O O Si O O O O O O O Si Si O O Si Si O Si O O O O O O O Hf O O O O O O Hf Hf Hf Hf Hf Hf Hf O O Hf Hf Hf Hf Hf Hf Hf Hf Hf Hf O O O O O Hf O O O Hf O O Hf O O O O O O O O O O O O O Hf O O Hf O O O O O Hf O O O O O O O O O O O O Nd O Nd Nd O Nd Nd O O Nd Nd O Nd", "tags": "00000110011001011111111110001000100000011011111001110100100101001111111022111212111212111222212111111221221221112122111222122212221122221112211211111111111111111111", "positions_angstrom": [[9.438, 1.567, 7.633], [3.667, 6.087, 7.792], [10.252, 8.343, 6.012], [7.912, 2.169, 7.786], [0.241, 3.894, 8.914], [9.862, 8.329, 12.759], [6.135, 2.314, 14.027], [0.986, 3.529, 7.54], [6.335, 0.138, 7.547], [7.236, 5.35, 10.791], [2.713, 9.512, 12.389], [3.45, 8.221, 9.315], [4.907, 9.695, 5.655], [1.969, 2.298, 10.181], [9.073, 8.654, 8.511], [1.4, 3.948, 12.33], [2.178, 5.298, 11.647], [8.297, 0.834, 11.209], [1.149, 5.725, 10.497], [4.369, 0.254, 14.09], [9.538, 9.88, 13.072], [6.422, 6.723, 10.904], [5.879, 0.773, 13.656], [2.778, 6.635, 12.264], [10.281, 5.035, 9.936], [6.342, 1.71, 7.902], [2.511, 9.424, 8.725], [1.383, 8.343, 6.216], [8.879, 7.446, 13.663], [2.467, 2.821, 7.663], [5.47, 8.047, 7.596], [5.261, 2.635, 7.086], [6.996, 3.023, 11.483], [9.355, 0.16, 6.852], [1.267, 4.969, 6.866], [10.402, 2.577, 6.777], [9.43, 6.233, 9.252], [3.481, 10.419, 6.067], [10.253, 1.352, 9.027], [1.721, 10.246, 9.826], [5.267, 6.498, 9.799], [2.72, 5.62, 6.546], [2.915, 0.355, 13.32], [9.48, 4.244, 11.11], [6.119, 1.634, 9.533], [5.838, 6.865, 12.387], [2.471, 2.925, 11.554], [7.583, 8.795, 6.267], [6.082, 9.27, 6.732], [6.825, 1.495, 10.994], [2.51, 8.035, 13.103], [8.977, 7.71, 9.817], [2.229, 6.995, 5.782], [0.332, 1.045, 11.62], [9.071, 9.065, 6.923], [2.196, 9.582, 5.497], [1.875, 0.472, 14.524], [1.453, 8.596, 7.822], [3.56, 4.339, 5.879], [7.446, 7.86, 10.352], [3.37, 10.364, 7.707], [9.888, 8.088, 11.128], [4.518, 7.212, 8.604], [3.714, 2.834, 6.566], [9.319, 2.002, 13.55], [7.752, 4.655, 13.269], [9.416, 0.877, 12.433], [7.991, 4.296, 11.746], [8.924, 1.846, 16.456], [0.885, 1.084, 10.121], [3.44, 4.251, 11.212], [3.457, 1.497, 5.636], [0.237, 10.086, 21.979], [3.741, 2.313, 22.188], [0.069, 6.402, 18.141], [8.973, 0.939, 19.973], [5.561, 3.009, 16.615], [7.24, 0.84, 23.568], [5.556, 3.939, 20.217], [7.236, 10.086, 21.981], [3.261, 4.192, 14.221], [9.039, 6.166, 20.116], [1.963, 3.679, 20.313], [5.488, 7.247, 23.999], [7.424, 4.89, 19.854], [3.739, 0.839, 23.567], [9.095, 2.314, 18.439], [7.196, 10.379, 19.912], [1.757, 7.707, 18.569], [1.988, 8.678, 22.464], [8.989, 3.431, 22.484], [8.987, 4.805, 23.953], [1.99, 1.99, 24.003], [8.885, 7.645, 18.676], [5.488, 8.677, 22.464], [0.263, 10.338, 19.873], [1.944, 2.382, 18.46], [5.483, 2.396, 18.457], [5.495, 7.875, 18.356], [3.621, 4.955, 19.915], [3.72, 10.353, 19.845], [7.238, 6.097, 23.578], [3.738, 6.097, 23.578], [5.471, 8.866, 20.229], [8.988, 7.246, 23.999], [5.487, 10.051, 23.931], [5.869, 5.415, 15.086], [1.986, 4.805, 23.952], [5.489, 3.429, 22.484], [0.116, 8.926, 18.43], [6.992, 6.532, 18.72], [3.575, 8.894, 18.361], [0.238, 6.096, 23.577], [0.202, 3.627, 18.392], [3.736, 4.837, 21.998], [0.239, 0.84, 23.567], [8.932, 8.911, 20.351], [0.34, 1.088, 18.231], [7.316, 9.081, 18.365], [0.237, 4.838, 21.997], [5.488, 4.805, 23.952], [7.239, 4.839, 21.998], [1.937, 8.928, 20.317], [0.238, 2.315, 22.188], [8.991, 10.05, 23.932], [1.987, 7.246, 23.997], [4.242, 6.259, 18.483], [3.738, 7.561, 22.182], [0.237, 7.56, 22.18], [8.988, 8.676, 22.464], [1.956, 6.165, 19.885], [9.023, 3.635, 20.352], [1.99, 3.429, 22.484], [8.989, 1.989, 24.006], [7.238, 7.56, 22.181], [7.24, 2.315, 22.189], [3.704, 3.612, 18.49], [3.808, 1.064, 18.115], [0.213, 5.015, 19.822], [5.491, 1.99, 24.006], [1.989, 10.052, 23.932], [9.99, 4.575, 15.325], [5.448, 0.986, 20.136], [3.734, 10.085, 21.979], [7.531, 3.72, 18.239], [2.042, 0.957, 20.069], [2.13, 2.938, 16.551], [3.475, 7.991, 14.354], [5.843, 0.688, 12.005], [8.672, 7.892, 16.521], [6.835, 10.186, 14.388], [6.606, 7.483, 14.497], [5.51, 8.484, 16.446], [0.937, 2.922, 14.672], [5.208, 4.399, 13.113], [3.052, 1.767, 12.48], [3.376, 9.509, 16.088], [-0.072, 6.747, 15.624], [0.865, 7.922, 13.397], [1.921, 7.71, 16.576], [7.954, 10.236, 16.386], [7.75, 3.544, 15.361], [7.119, 1.108, 18.197], [3.966, 4.587, 16.308]]}, "notes_on_the_results": {"known_limit": "Where our DFT code holds a lanthanide's 4f shell in the core, it uses pslibrary's PAW files with an added f projector. That projector was set by agreement with VASP, so a repeat in VASP isn't wholly independent. "}, "run_times": ["melt and quench of 2 cells with the learned potential PET-MAD, 64 runs (164 atoms): 2,869 to 5,592 s each on 4 vCPUs (AMD EPYC, Intel Xeon).", "r²SCAN relaxation in our DFT code, 127 runs (164 atoms): 146 to 1,504 s each on 16 vCPUs (AMD EPYC, Intel Xeon).", "HSE06 single point in our DFT code, 4 runs (164 atoms): 504 to 680 s each on 16 vCPUs (AMD EPYC, Intel Xeon)."]}